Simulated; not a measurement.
{"formula": "Tl6TeO12", "space_group": "R-3", "property": "Seebeck coefficient against doping and temperature", "of": {"carriers": "electrons"}, "method": {"name": "Boltzmann equation at a constant relaxation time, on r²SCAN's bands with spin–orbit coupling", "program": "The DFT code and BoltzTraP2 26.3.1", "known_error": "In our tests on six undoped semimetals at 300 K, it had the wrong sign in four, and missed the measured coefficients by 9 to 177 μV/K. In later tests with the DFT code on ScAs and WSi₂, whose bands overlap by over 1 eV, it had the right signs, and missed their small coefficients by up to 7 μV/K. In our tests on 18 doped crystals with gaps under 1 eV in r²SCAN, it missed 76 measured coefficients by 24 μV/K in the median, and nine in ten by under 100."}, "notes": ["BoltzTraP2 interpolated the bands from 86 k-points that symmetry leaves distinct, and misses further points near the edges by about 3 meV.", "The undoped values hang on the gap, and the coefficient above all on the assumption that electrons and holes have the same relaxation time.", "Each mass is that of one parabolic band with as many electrons and the same conductivity or Seebeck coefficient. Those are of the electrons alone, and count the undoped crystal's own among them.", "The values without an axis are for grains of all orientations side by side.", "While one sign of carrier conducts, the coefficient depends on how the relaxation time changes with energy, and not on its length. The second set of values has scattering in proportion to the density of states, which in doped crystals missed measurements by more, nearly always falling short, and sometimes had the wrong sign.", "Doping only moves the Fermi level in the static crystal's bands, which is crude at 10²¹ per cm³. Phonon drag and polarons are left out, and whether the crystal can be so doped or so heated isn't calculated."], "caution": "Some of these results are doubtful; see the notes after them.", "values": {"net_doping_per_cm3": [1e+18, 1e+19, 1e+20, 1e+21], "seebeck_coefficient_microvolt_per_K": {"300 K": [-125, -92, -24, null], "600 K": [-99, -95, -48, null], "900 K": [-93, -92, -68, null]}, "seebeck_coefficient_with_scattering_by_density_of_states_microvolt_per_K": {"300 K": [-100, -62, -9, null], "600 K": [-70, -64, -19, null], "900 K": [-58, -55, -30, null]}, "seebeck_coefficient_by_axis_microvolt_per_K": {"a": {"300 K": [-128, -95, -24, null], "600 K": [-102, -98, -48, null], "900 K": [-95, -93, -68, null]}, "c": {"300 K": [-118, -87, -23, null], "600 K": [-94, -91, -46, null], "900 K": [-90, -88, -66, null]}}, "conductivity_over_relaxation_time_1e18_per_ohm_m_s": {"300 K": [0.86, 1.8, 13, null], "600 K": [3.8, 4.2, 13, null], "900 K": [7.6, 7.9, 14, null]}, "conductivity_over_relaxation_time_by_axis_1e18_per_ohm_m_s": {"a": {"300 K": [0.82, 1.7, 14, null], "600 K": [3.7, 4.2, 14, null], "900 K": [7.7, 8.0, 14, null]}, "c": {"300 K": [0.95, 1.9, 13, null], "600 K": [3.8, 4.2, 13, null], "900 K": [7.4, 7.7, 13, null]}}, "undoped_seebeck_coefficient_microvolt_per_K": {"300 K": -126, "600 K": -100, "900 K": -93}, "undoped_seebeck_coefficient_with_scattering_by_density_of_states_microvolt_per_K": {"300 K": -104, "600 K": -71, "900 K": -58}, "undoped_seebeck_coefficient_by_axis_microvolt_per_K": {"a": {"300 K": -130, "600 K": -102, "900 K": -95}, "c": {"300 K": -120, "600 K": -95, "900 K": -90}}, "undoped_conductivity_over_relaxation_time_1e18_per_ohm_m_s": {"300 K": 0.8, "600 K": 3.7, "900 K": 7.6}, "undoped_conductivity_over_relaxation_time_by_axis_1e18_per_ohm_m_s": {"a": {"300 K": 0.76, "600 K": 3.7, "900 K": 7.6}, "c": {"300 K": 0.89, "600 K": 3.7, "900 K": 7.4}}, "undoped_carriers_of_each_sign_per_cm3": {"300 K": 4.6e+18, "600 K": 2.4e+19, "900 K": 5.3e+19}, "fermi_level_above_the_conduction_band_bottom_eV": {"300 K": [0.06, 0.1, 0.43, null], "600 K": [0.17, 0.18, 0.43, null], "900 K": [0.27, 0.28, 0.43, null]}, "conductivity_mass_in_electron_masses": {"300 K": [0.16, 0.17, 0.21, null], "600 K": [0.18, 0.18, 0.21, null], "900 K": [0.2, 0.2, 0.22, null]}, "seebeck_mass_in_electron_masses": {"300 K": [0.16, 0.16, 0.17, null], "600 K": [0.16, 0.16, 0.17, null], "900 K": [0.17, 0.17, 0.18, null]}, "highest_power_factor_over_relaxation_time_1e10_W_per_m_K2_s": {"300 K": 1.5, "600 K": 3.9, "900 K": 6.7}, "doping_at_that_power_factor_per_cm3": {"300 K": 8e+18, "600 K": 2e+19, "900 K": 3e+19}, "seebeck_coefficient_at_that_power_factor_microvolt_per_K": {"300 K": -99, "600 K": -87, "900 K": -86}, "with_a_coefficient_of_at_least_100_microvolt_per_K": {"highest_power_factor_over_relaxation_time_1e10_W_per_m_K2_s": {"300 K": 1.5}, "doping_at_that_power_factor_per_cm3": {"300 K": 8e+18}, "seebeck_coefficient_at_that_power_factor_microvolt_per_K": {"300 K": -100}}, "gap_of_these_bands_eV": 0.08}, "structure": {"cell": {"a": 9.711, "c": 9.519}, "sites": [["Tl", "18f", 0.0445, 0.2581, 0.6509], ["Te", "3a", 0, 0, 0], ["O", "18f", 0.0226, 0.2244, 0.399], ["O", "18f", 0.0387, 0.1833, 0.8885]], "relaxed_in": "r²SCAN", "starting_structure": "a measured one from the Crystallography Open Database"}, "ground_state": {"method": "r²SCAN", "program": "dft", "energy_above_hull_meV_per_atom": 0, "magnetic_order": "none"}, "notes_on_the_results": {"notes": ["The undoped crystal's own electrons and holes change the coefficient by 10 μV/K or more up to 10¹⁸ per cm³ at 300 K, up to 10¹⁹ at 600 K and up to 10¹⁹ at 900 K, and the second set's often at heavier doping and lower temperature too. Those values hang on the gap, and on giving electrons and holes the same relaxation time. r²SCAN usually makes a gap too narrow. HSE06 gives these bands a gap of 0.81 eV.", "The bands have a gap of 0.08 eV, against a gap of 0.07 eV without spin–orbit coupling. A narrow gap or an overlap can change much with the method, and these results with it.", "Within 0.3 eV of their bottom, the conduction bands have minima at Γ (one valley).", "A null Seebeck coefficient at one doping is where the Fermi level would lie over 0.5 eV beyond the gap, which wasn't calculated.", "The highest power factor is sought among the dopings of 10¹⁷ to 10²¹ per cm³ that give the coefficient the carriers' own sign, and leave the Fermi level within 0.5 eV of the gap. At 300, 600 and 900 K its coefficient is under 100 μV/K in size, so the carriers' own conduction of heat would leave a poor thermoelectric.", "The remaining notes are on the crystal's structure and ground state.", "In r²SCAN, a gap as narrow as this crystal's is often half the real one, or less."]}, "run_times": {"this_property": ["r²SCAN+SOC single point with band energies, 4 runs (19 atoms, 250 k-points): from 27 s (bands at 15 k-points) to 38 s (bands at 28 k-points) on 16 vCPUs (AMD EPYC), summing to 2.3 min.", "BoltzTraP2, band interpolation and Boltzmann transport (19 atoms, 15 bands, 86 irreducible k-points): 9 s on 4 vCPUs (AMD EPYC).", "BoltzTraP2, band interpolation and search for valleys (19 atoms, 15 bands, 86 irreducible k-points): 7 s on 4 vCPUs (AMD EPYC).", "Together these used 37 vCPU-minutes."]}}